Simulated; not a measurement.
{"formula": "Cs2IrCl2F4", "space_group": "I4/mmm", "property": "electric field gradients and quadrupole couplings", "method": {"name": "r²SCAN+rVV10", "program": "dft", "known_error": "These runs use the DFT code's usual PAW data, as the ground state did."}, "notes": ["The gradients are for atoms at rest. Vzz is the tensor's principal value of largest size. A coupling is the size of eQVzz/h, for the isotope's tabulated quadrupole moment Q (Stone, IAEA, INDC(NDS)-0833, 2021).", "Spin–orbit coupling is left out, which can move the gradients at and beside Ir. In our tests it moved some heavy elements' by next to nothing, and Bi's in Bi₂Se₃ by over half.", "The gradients are those of the magnetic state, whose order, uneven filling of the orbitals or slight distortion can give a site a gradient or an asymmetry that the structure's symmetry forbids. Where it makes a site's atoms differ, the largest is given. An NQR line leaves out the hyperfine field of that order, which would split it.", "The gradient at Ir depends on how its open d shell is filled, which spin–orbit coupling, left out here, can change. In our tests on four salts of Fe with nearly degenerate d orbitals, the splittings were mostly 1.6 to 3 times too large.", "The remaining notes are on the crystal's structure and ground state.", "Without a U, the gap in r²SCAN+rVV10 of a compound with moments on an open d shell can be several times too narrow.", "The magnetic orders were compared without spin–orbit coupling, which is strong on Ir, and can change which is lowest.", "r²SCAN+rVV10 can choose the wrong magnetic order, or give one to a crystal that really has none."], "caution": "The crystal's structure or ground state is in some doubt; see the notes after the results.", "structure": {"cell": {"a": 6.937, "c": 8.253}, "sites": [["Cs", "4d", 0, 0.5, 0.25], ["Ir", "2a", 0, 0, 0], ["Cl", "4e", 0, 0, 0.2838], ["F", "8h", 0.1972, 0.1972, 0]], "relaxed_in": "r²SCAN+rVV10", "starting_structure": "a calculated one from the Alexandria database"}, "values": {"sites": {"Cs": {"Vzz_1e21_V_per_m2": 8.94, "asymmetry": 0.0, "isotope": "133Cs", "quadrupole_coupling_size_MHz": 0.742, "highest_NQR_line_MHz": 0.159}, "Ir": {"Vzz_1e21_V_per_m2": -46.8, "asymmetry": 0.0, "Vzz_axis": "along c", "isotope": "191Ir", "quadrupole_coupling_size_MHz": 924, "highest_NQR_line_MHz": 462}, "Cl": {"Vzz_1e21_V_per_m2": 21.7, "asymmetry": 0.0, "isotope": "35Cl", "quadrupole_coupling_size_MHz": 42.8, "highest_NQR_line_MHz": 21.4}, "F": {"Vzz_1e21_V_per_m2": 15.9, "asymmetry": 0.54}}}, "ground_state": {"method": "r²SCAN+rVV10", "program": "dft", "energy_above_hull_meV_per_atom": 5, "magnetic_order": "ferromagnetic", "kind_of_order_is_decided_in_this_method": false}, "notes_on_the_results": {"notes": ["By Löwdin's projections in the DFT code, Ir's d orbitals hold 6.93 electrons, and dxy + dx²−y² − (dxz + dyz)/2 − dz² is −0.86, with z along the axis of Vzz. These counts move charge from anions to cations, so they compare only between sites with like neighbours, and to about 0.03 electron. A positive imbalance makes Vzz more positive, but uneven p orbitals, which aren't counted, often outweigh it.", "The gradient at Ir is less sure than the known error says.", "The remaining notes are on the crystal's structure and ground state.", "The magnetic order is undecided, since the lowest states are too close to rank with confidence.", "The gap depends on the order: in r²SCAN+rVV10 and on the same k-points, another state, with opposed spins and no net moment, has a gap that is 0.11 eV wider.", "We don't give the band gap with spin–orbit coupling, which is in doubt."]}, "run_times": {"this_property": ["r²SCAN+rVV10 single point with electric field gradients (9 atoms, 192 k-points, spin-polarised): 89 s on 4 vCPUs (Intel Xeon).", "r²SCAN+rVV10 single point (9 atoms, 192 k-points, spin-polarised): 41 s on 4 vCPUs (Intel Xeon).", "Together these used 8.7 vCPU-minutes."]}}